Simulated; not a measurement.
{"step": "IrF6* → IrF5* + F*", "covered_by": "CO*, 6 in the cell, or 5.8 a nm²", "face": "Ir(111)", "about": "Part of a network of reactions for the thermal atomic layer deposition of Ir on itself. The slab was cut from the crystal at rev-vdW-DF2's lattice (a = 3.859 Å), and is 11.1 Å thick, with its lowest 67% of atoms held. In rev-vdW-DF2's tests of this slab with Cl, CO and an adatom, a finer k-mesh than the energies' moved an energy of adsorption by up to 0.02 eV (1.0%), a wider cell (where the site was the same) by 0.05 eV (2.3%), and more held layers by 0.06 eV (2.9%), where the percentages are of those energies' mean size.", "method": "Plane-wave PAW DFT in our DFT code. rev-vdW-DF2 made the structures and vibrations, from starts that learned potentials proposed, and r²SCAN+rVV10, optB88-vdW and RPBE are single points on those structures. optB88-vdW is close kin to rev-vdW-DF2, so their agreement shows little. RPBE has no dispersion, so it binds large fragments too weakly, to the slab and to each other. A star marks what is adsorbed. Energies are electronic, with no zero-point energy unless they say so. PET-MAD ran with D3 dispersion. The slab is Ir96, with its lowest 64 atoms held, in a cell of 1.03 nm² by 27.5 Å, with a dipole correction. Its k-mesh is 2×2 shifted for structures and 3×3 shifted for energies, which are extrapolated from a Gaussian smearing of 0.2 eV. Each energy had a search for lower electronic states. rev-vdW-DF2's also tested for a magnet, and the other methods have spin only where it found one. In a bond or a structure the slab's atoms are marked (s) and the layer's (l), and z is from the slab's highest atom under the layer alone. Atoms count as bonded within 1.22 times the sum of their covalent radii plus 0.1 Å, and hollows of different stacking aren't told apart. Wavenumbers are with the slab held still, so by the reduced mass the stretch of a bond to one of its atoms is too low, by up to about half where that atom is much the lighter. The layer is held still too, so the stretch of a heavy atom's bond to one of its light atoms can be several times too low. The layer's copies are spectators, and whatever the equation names is added to them. Every structure has that same count, which stay whole on the slab but are arranged anew, and its energy is taken against the layer alone, as its own search arranged it, which needn't be the lowest way. What is added can squeeze the spectators into the rest of a small cell, which can cost more than on a wide face at this coverage. Only a metal atom that is added, bare or in a complex, may bond to spectators, and not if one of its ligands is their like. Any other bond to one counts as another species, and so as another step. Whether such a layer would form, or last at a process's temperature, isn't tested here. Each reactant and product is at its lowest found, in a cell of its own with the whole layer. But IrF6* was sought by landing the free molecule, so a lower form may lie behind a barrier. A path may pass through such a form, and the values still count from the given one.", "the_layer_alone_in_rev-vdW-DF2": {"copies_by_their_bonds": {"C to 1 Ir": 6}}, "search": "The learned potential PET-MAD began 18 scans and 40 guesses with the bonds half made, tried tops in 112 further arrangements of the spectators, and refined the lowest. DFT tried 3 of its lowest paths, and a lower one may exist. Moves between sites, of the spectators too, are taken to be faster than the step.", "known_errors": ["Against 15 barriers of small molecules on Ru, Rh, Ir and NiAl, derived from measurements (three are those of functionals that match molecular beams, one of them RPBE), the mean absolute error was 0.41 eV (46% of the mean size) in rev-vdW-DF2, 0.50 (55%) in r²SCAN+rVV10, 0.35 (39%) in optB88-vdW and 0.16 (18%) in RPBE. On average rev-vdW-DF2 put the 7 from the gas 0.56 eV (77%) too low, the 5 splittings on the surface 0.29 eV (31%) too low and the 3 recombinations 0.28 eV (22%) too high. In rev-vdW-DF2, 29 differences between them of over 0.2 eV (0.87 on average) were 58% off, and 86% had the right sign. So rev-vdW-DF2 missed our pass mark (0.2 eV and 25%, with differences under 50% off and 85% right in sign). RPBE met it. Trends between faces are barely tested. No measured case had a halogen, a precursor or a large ligand, or was on Mo or a silicide.", "In all 26 whole reactions that were checked against tabulated enthalpies (of metal halides, carbonyls and RuO₄), all four methods put the way from the gaseous precursor to the film too far uphill, by a mean 1.6 to 1.9 eV a molecule (47% to 57% of the mean size). Their spread doesn't show this error, and how it's shared among the steps is unknown.", "That check is of clean faces. Among spectators only two values were checked, water's binding among O on Ru and CO's barrier to burning among O on Rh (with 0.44 of a layer, against the measured 0.5), and the mean absolute error was 0.18 eV (20% of the mean size) in rev-vdW-DF2, 0.33 (37%) in r²SCAN+rVV10, 0.18 (21%) in optB88-vdW and 0.27 (30%) in RPBE. These are too few for a pass.", "A lower arrangement may exist. A fragment that is no step's reactant has seldom had such a start.", "Of 161 random states and tops on covered faces, a search twice as long from another seed found one lower by over 0.1 eV for 29 (18%), by 1.12 eV at most, and only a higher one for 25. It found one for 1 of the 2 that had none.", "In 14 random cases with no spin in the narrower cells, VASP's r²SCAN+rVV10 gave the saddles' heights over their two ends within 0.008 eV of this program's on average (1.0% of their mean size), and 0.04 eV at worst."], "outcome": "The top is a saddle that was converged on DFT's forces, with a negative curvature along its mode. DFT relaxations from its two sides gave the structures before and after it. Those could stop at 0.05 eV/Å, so either may be a shelf and no true minimum.", "top_above_the_reactants_eV": {"covered": {"rev-vdW-DF2": 0.11, "r²SCAN+rVV10": 0.12, "optB88-vdW": 0.11, "RPBE": 0.13, "range": "0.02 eV, 17% of their mean size (0.01 eV without RPBE)"}, "clean": {"rev-vdW-DF2": 0.17, "r²SCAN+rVV10": 0.16, "optB88-vdW": 0.18, "RPBE": 0.47}}, "top_above_the_free_molecule_eV": {"covered": {"rev-vdW-DF2": -2.17, "r²SCAN+rVV10": -2.88, "optB88-vdW": -2.4, "RPBE": -0.11, "range": "2.77 eV, 147% of their mean size (0.71 eV without RPBE)", "signs": "agree"}, "clean": {"rev-vdW-DF2": -2.17, "r²SCAN+rVV10": -2.75, "optB88-vdW": -2.34, "RPBE": -0.74}}, "rise_of_the_top_from_the_clean_face_eV": {"rev-vdW-DF2": 0.0, "r²SCAN+rVV10": -0.12, "optB88-vdW": -0.06, "RPBE": 0.63, "range": "0.75 eV, 370% of their mean size (0.12 eV without RPBE)", "signs": "differ, but only by RPBE's"}, "entrance": "PET-MAD pressed the molecule through the layer onto the slab and lifted it off in several ways, and DFT relaxed only the highest point of the lowest one or two, with the height of its centre held and springs that keep its bonds from stretching far, which can raise it. A point whose layer then moved by over 0.8 Å is passed over, so the easiest way in may be lower. It lay 5.0 Å from the slab, and at -0.44 eV against the free molecule in rev-vdW-DF2. So no clear barrier over the gas was seen, but the potential may hide one further in.", "rates": {"about": "By transition-state theory, at kT/h over the highest in free energy of the top and the two sides, with no tunnelling, diffusion or count of equivalent paths. Where two fragments meet, a constant is per site, and is to be multiplied by both coverages. The adsorbate's atoms vibrate harmonically on a rigid slab, with imaginary modes and those under 50 cm⁻¹ raised to that, which understates the entropy of what is loosely bound. They leave out the layer's own vibrations and the entropy of its arrangements. The products apart have no energy here, so no rise to them is counted.", "°C": [200, 300, 400], "forward": {"rev-vdW-DF2_zero_point_change_to_the_top_eV": -0.01, "rev-vdW-DF2_prefactor_over_the_top_at_300_°C_per_s": "5.2e+12", "log10_rate_constant_per_s": {"rev-vdW-DF2": [11.6, 11.9, 12.0], "r²SCAN+rVV10": [11.5, 11.8, 11.9], "optB88-vdW": [11.6, 11.8, 12.0], "RPBE": [11.4, 11.7, 11.8], "range": [0.2, 0.2, 0.2], "range_without_RPBE": [0.1, 0.1, 0.1]}}, "from_the_gas": {"about": "Of an ideal gas that is trapped at every collision, and then either leaves or takes this step, on 15 sites a nm². It assumes a free way to where the path begins, which may be a ready hole in the layer, so the real chance may be orders of magnitude lower.", "collisions_per_site_and_s_at_10_Pa": [4600.0, 4200.0, 3900.0], "log10_chance_per_collision_if_the_way_in_is_free": {"rev-vdW-DF2": [0.0, 0.0, 0.0], "r²SCAN+rVV10": [0.0, 0.0, 0.0], "optB88-vdW": [0.0, 0.0, 0.0], "RPBE": [-3.5, -3.5, -3.5], "range": [3.5, 3.5, 3.5], "range_without_RPBE": [0.0, 0.0, 0.0]}}}, "in_rev-vdW-DF2": {"apart": {"IrF6*": "Ir to 1 Ir; F to 1 Ir (×3)"}, "along_the_path": {"before": {"eV_against_the_top_on_the_structures_mesh": -0.12, "parting_Ir1–F7_Å": 2.18, "bonded": "Ir to 1 Ir; F to 1 Ir (×3)"}, "top": {"eV_against_the_top_on_the_structures_mesh": 0.0, "parting_Ir1–F7_Å": 2.64, "bonded": "Ir to 1 Ir; F to 1 Ir (×3)"}, "after": {"eV_against_the_top_on_the_structures_mesh": -0.17, "parting_Ir1–F7_Å": 3.27, "bonded": "Ir to 1 Ir; F to 1 Ir (×3)"}}, "at_the_top": {"bonds_to_the_slab_Å": {"Ir1–Ir(s)": [2.55], "F4–Ir(s)": [2.12], "F5–Ir(s)": [2.11], "F7–Ir(s)": [1.99]}, "own_bonds_Å": {"Ir1–F2": 1.89, "Ir1–F3": 1.89, "Ir1–F4": 2.15, "Ir1–F5": 2.15, "Ir1–F6": 1.89}, "bader_charge_e": -1.48, "bader_charges_e": {"Ir1": 1.74, "F2": -0.47, "F3": -0.5, "F4": -0.59, "F5": -0.59, "F6": -0.5, "F7": -0.57}, "work_function_eV": {"the_layer_alone": 6.11, "with_it": 6.97}, "wavenumbers_cm-1": "103i 62 64 103 120 121 129 175 178 224 225 245 275 313 317 394 399 478 591 602 617", "to_the_nearest_spectators_Å": ["F7–C(l) 2.74", "F7–C(l) 2.75", "F4–C(l) 2.78"], "structure_Å": "Ir1 0.00 0.00 2.35; F2 -0.75 1.30 3.50; F3 -0.72 -1.55 3.16; F4 0.99 1.83 1.81; F5 -2.08 0.03 1.81; F6 1.71 -0.14 3.14; F7 1.29 -2.22 1.74; Ir(s) 0.07 -0.11 -0.20; Ir(s) 1.40 2.23 -0.24; Ir(s) -2.62 -0.10 -0.23; Ir(s) 1.41 -2.45 -0.24; C(l) 4.02 -2.29 1.83; C(l) -0.03 -4.63 1.82; C(l) 0.01 4.43 1.83"}}, "notes": ["IrF6* is bound differently on the clean face (F to 1 Ir (×3)), so the two faces' values are of unlike states."], "run_times": ["a search for a fragment's layers with the learned potential PET-MAD (136 atoms): 3,047 s on 16 vCPUs (AMD EPYC).", "anneals by molecular dynamics, and relaxations with a learned potential, and not DFT (108 atoms): 97 s on one shared H100.", "relaxations with a learned potential, and not DFT (108 atoms): 1 s on one shared H100.", "rev-vdW-DF2 relaxation of a slab in our DFT code, 5 runs (108 atoms): 97 to 169 s each on 16 vCPUs (AMD EPYC, Intel Xeon).", "rev-vdW-DF2 single point on a slab in our DFT code, with a search for lower electronic states, 3 runs (108 to 115 atoms): 54 to 656 s each on 16 vCPUs (AMD EPYC).", "a search for a fragment's poses with the learned potential PET-MAD (103 atoms): 430 s on 16 vCPUs (AMD EPYC).", "a search for a step's saddles with the learned potential PET-MAD, 2 runs (103 to 115 atoms): 902 to 1,280 s each on 16 vCPUs (AMD EPYC).", "a search for a fragment's poses among spectators with the learned potential PET-MAD (115 atoms): 1,168 s on 16 vCPUs (Intel Xeon).", "rev-vdW-DF2 search for a saddle and its ends in our DFT code, with the learned potential PET-MAD choosing the steps (115 atoms): 1,966 s on 16 vCPUs (Intel Xeon).", "r²SCAN+rVV10 single point on a slab in our DFT code, with a search for lower electronic states, 2 runs (108 to 115 atoms): 230 to 390 s each on 16 vCPUs (AMD EPYC).", "optB88-vdW single point on a slab in our DFT code, with a search for lower electronic states, 2 runs (108 to 115 atoms): 79 to 146 s each on 16 vCPUs (AMD EPYC, Intel Xeon).", "RPBE single point on a slab in our DFT code, with a search for lower electronic states, 2 runs (108 to 115 atoms): 45 to 108 s each on 16 vCPUs (AMD EPYC).", "rev-vdW-DF2 force constants of an adsorbate by finite differences in our DFT code, 2 runs (115 atoms): 400 to 817 s each on 16 vCPUs (AMD EPYC, Intel Xeon)."]}